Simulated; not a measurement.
{"material": "amorphous Hf₄₀Zr₂₆Al₁₈Ta₁₆ oxide", "family": "amorphous high-κ oxides", "design": {"base": "Hf", "second": "Ta", "second_percent": 16, "third": "Al", "third_percent": 18, "fourth": "Zr", "fourth_percent": 26, "nitrogen": 0}, "nominal_atomic_percent": {"Al": 6.02, "Hf": 13.38, "O": 66.56, "Ta": 5.35, "Zr": 8.7}, "method": "One cell of this glass, which learned potentials quenched from the melt and DFT then relaxed. One cell's values scatter about the glass's. Springs kept the hot anions from pairing. So fast a quench leaves more disorder than a real glass has, and the composition may really crystallise or unmix. VASP then calculated the cells in r²SCAN+rVV10 at one k-point, without spin. A cell counts as relaxed if no force is over 0.15 eV/Å. A learned potential proposes how the ions follow a strain or a field, and directions in which it slides are pinned. That can leave one cell's modulus a fifth too high. The moduli are Voigt's averages, an upper bound. Neighbours are counted within 1.32 times the cation's usual distance to its three nearest anions, and their means are over the cations. The mean bond length averages each kind of bond's median. The formation energy is from the elements' crystals and molecules, whose runs had their own cutoff and k-meshes, with no correction. The electrons' responses are plain r²SCAN's. The spectrum is of independent electrons on a finer mesh, with the empty bands raised by HSE06's shift. Tauc's line is fitted where α is 30,000 to 200,000 per cm, and no gap is given where it ends well below the cells' lowest transitions. The index is at 633 nm, from ε∞ in a finite field, with that spectrum's dispersion.", "check_against_measurements": {"summary": "Against measurements on dense films and bulk glasses of oxides and oxynitrides, this method's mean error, and its root-mean-square error in a change, were: density 1% low and 5% (45 cases); Young's modulus 18% low and 21% (29 cases); index 1% high and 3% (34 cases); dielectric constant κ 3% low and 37% (76 cases); Tauc gap 13% low and 23% (31 cases, and 1 with no value). Over amorphous materials of all sorts, they were 1% high and 2% for 50 bond lengths, and 1% high and 13% for 53 coordination numbers. No formation energy or thermal conductivity was compared.", "properties": {"density": {"bar": "met", "least_change_taken_as_resolved": "12%"}, "Young's modulus": {"bar": "missed, with an error in a change of 21% (23% among films), against a bar of 11% and 64% for predicting no change", "least_change_taken_as_resolved": "26%"}, "refractive index": {"bar": "missed, with an error in a change of 4.1% among films, against a bar of 3.5% and 19% for predicting no change", "least_change_taken_as_resolved": "7%"}, "dielectric constant κ": {"bar": "missed, with an error in a change of 37% (45% among films), against a bar of 15% and 90% for predicting no change", "least_change_taken_as_resolved": "57%"}, "Tauc gap": {"bar": "missed, with an error in a change of 23%, against a bar of 9% and 39% for predicting no change", "least_change_taken_as_resolved": "26%"}, "mean bond length": {"bar": "missed, with an error in a change of 2.7% among films, against a bar of 2% and 22% for predicting no change", "least_change_taken_as_resolved": "4%"}, "mean coordination number": {"bar": "missed, with an error in a change of 13% (15% among films), against a bar of 10% and 69% for predicting no change", "least_change_taken_as_resolved": "17%"}}}, "atoms_in_the_cell": {"Al": 5, "Hf": 14, "O": 66, "Ta": 5, "Zr": 9}, "density_g_per_cm3": 7.662, "youngs_modulus_gpa": 141.273, "mean_coordination": 6.303, "mean_bond_length_angstrom": 2.071, "formation_energy_ev_per_atom": -3.518, "bulk_modulus_gpa": 139.65, "shear_modulus_gpa": 53.055, "failures": [], "structure_from_the_learned_potential": {"cubic_cell_side_angstrom": 10.597, "positions_angstrom": {"Al": [[1.784, 5.068, 2.187], [3.752, 6.862, 3.999], [0.353, 6.841, 3.942], [6.846, 10.164, 5.099], [9.216, 8.581, 5.332]], "Hf": [[2.095, 4.877, 5.709], [7.099, 6.986, 7.775], [1.916, 9.492, 5.353], [7.089, 0.207, 2.157], [8.797, 10.521, 8.303], [2.598, 1.826, 4.624], [10.135, 3.731, 3.108], [4.472, 10.152, 7.373], [7.875, 4.842, 0.467], [4.777, 3.299, 2.265], [1.667, 7.961, 0.702], [3.387, 7.212, 8.155], [2.759, 2.751, 8.139], [5.285, 4.537, 6.345]], "O": [[5.05, 10.523, 9.207], [0.455, 8.011, 5.53], [3.567, 0.307, 5.519], [1.129, 2.141, 9.612], [1.453, 3.49, 4.073], [1.946, 10.586, 3.432], [1.096, 0.935, 5.658], [7.759, 1.177, 0.565], [5.85, 5.06, 0.891], [5.713, 10.107, 3.648], [4.474, 6.483, 9.939], [8.803, 3.48, 1.602], [6.072, 0.073, 6.507], [1.287, 3.97, 7.517], [1.736, 5.985, 0.626], [2.989, 8.791, 6.917], [2.098, 6.202, 3.778], [2.801, 0.748, 8.109], [9.447, 3.785, 9.776], [0.205, 6.122, 8.948], [8.617, 10.085, 6.293], [7.413, 1.366, 8.604], [8.992, 5.002, 7.34], [4.718, 2.865, 0.303], [3.958, 5.784, 5.376], [1.316, 10.085, 0.838], [0.057, 5.557, 2.683], [0.181, 9.952, 7.815], [3.486, 4.716, 2.291], [3.743, 1.744, 2.972], [1.835, 6.456, 7.032], [8.928, 7.568, 6.926], [7.779, 0.907, 4.27], [10.223, 7.951, 0.204], [8.025, 4.648, 3.7], [5.327, 7.989, 7.742], [5.51, 3.842, 4.285], [7.81, 6.628, 1.652], [4.847, 2.909, 8.328], [5.263, 0.374, 1.286], [0.778, 8.228, 2.647], [3.344, 3.161, 6.049], [6.348, 5.11, 8.128], [9.278, 2.861, 4.736], [7.949, 8.896, 9.192], [7.392, 8.527, 4.826], [3.657, 8.351, 1.502], [3.345, 8.569, 4.195], [10.101, 9.942, 4.284], [2.307, 8.484, 9.454], [6.636, 6.088, 5.856], [9.907, 0.348, 9.973], [8.9, 9.585, 1.818], [0.156, 5.449, 5.362], [5.347, 6.859, 3.149], [2.949, 4.089, 9.728], [9.436, 1.872, 7.357], [6.603, 2.303, 2.633], [7.842, 6.501, 9.758], [6.878, 3.557, 9.827], [0.8, 3.639, 1.259], [10.307, 1.413, 2.348], [3.963, 5.215, 7.821], [9.218, 7.232, 4.082], [6.933, 3.135, 6.236], [6.6, 8.776, 1.029]], "Ta": [[0.136, 10.078, 2.453], [8.399, 8.108, 0.328], [10.378, 6.279, 7.109], [4.922, 4.482, 9.599], [7.273, 2.986, 4.302]], "Zr": [[7.327, 6.631, 3.971], [1.297, 10.545, 9.272], [9.929, 2.088, 0.389], [8.081, 3.298, 8.02], [5.955, 1.404, 10.067], [3.961, 10.135, 2.742], [0.945, 4.497, 9.847], [5.352, 7.197, 1.121], [9.714, 1.079, 5.536]]}}, "structure_relaxed_by_dft": {"cubic_cell_side_angstrom": 10.548, "positions_angstrom": {"Al": [[1.778, 5.017, 2.185], [3.725, 6.849, 3.98], [0.349, 6.805, 3.918], [6.836, 10.139, 5.093], [9.165, 8.545, 5.305]], "Hf": [[2.097, 4.861, 5.678], [7.081, 6.922, 7.74], [1.862, 9.472, 5.348], [7.063, 0.193, 2.147], [8.735, 10.477, 8.27], [2.607, 1.836, 4.59], [10.084, 3.722, 3.108], [4.458, 10.08, 7.323], [7.846, 4.805, 0.489], [4.77, 3.324, 2.243], [1.673, 7.911, 0.714], [3.374, 7.166, 8.105], [2.73, 2.722, 8.103], [5.255, 4.495, 6.304]], "O": [[5.008, 10.429, 9.17], [0.435, 7.929, 5.543], [3.551, 0.291, 5.462], [1.13, 2.12, 9.54], [1.48, 3.498, 3.999], [1.92, 0.036, 3.413], [1.113, 0.99, 5.649], [7.738, 1.154, 0.553], [5.819, 5.018, 0.92], [5.689, 10.095, 3.654], [4.46, 6.441, 9.884], [8.757, 3.43, 1.607], [6.037, 0.143, 6.471], [1.272, 3.958, 7.48], [1.72, 5.942, 0.617], [2.951, 8.738, 6.875], [2.08, 6.168, 3.782], [2.794, 0.718, 8.046], [9.398, 3.771, 9.738], [0.2, 6.121, 8.893], [8.538, 10.05, 6.258], [7.359, 1.356, 8.558], [8.903, 5.031, 7.32], [4.672, 2.835, 0.3], [3.947, 5.779, 5.359], [1.326, 10.039, 0.842], [0.053, 5.54, 2.646], [0.182, 9.924, 7.696], [3.496, 4.764, 2.262], [3.737, 1.757, 2.938], [1.829, 6.42, 6.987], [8.866, 7.565, 6.897], [7.776, 0.904, 4.237], [10.187, 7.922, 0.218], [8.008, 4.627, 3.676], [5.304, 7.936, 7.68], [5.489, 3.844, 4.247], [7.788, 6.587, 1.651], [4.814, 2.861, 8.293], [5.236, 0.352, 1.269], [0.796, 8.188, 2.657], [3.346, 3.159, 6.016], [6.314, 5.041, 8.084], [9.244, 2.849, 4.73], [7.9, 8.844, 9.151], [7.348, 8.5, 4.785], [3.636, 8.29, 1.498], [3.29, 8.544, 4.167], [10.126, 9.886, 4.325], [2.282, 8.433, 9.404], [6.617, 6.053, 5.832], [9.877, 0.312, 9.91], [8.871, 9.537, 1.84], [0.138, 5.388, 5.323], [5.319, 6.843, 3.144], [2.928, 4.071, 9.683], [9.394, 1.873, 7.349], [6.562, 2.284, 2.607], [7.768, 6.459, 9.729], [6.842, 3.533, 9.808], [0.801, 3.603, 1.245], [10.249, 1.407, 2.35], [3.939, 5.171, 7.773], [9.175, 7.201, 4.063], [6.895, 3.105, 6.2], [6.576, 8.74, 1.055]], "Ta": [[0.159, 10.038, 2.449], [8.356, 8.07, 0.338], [10.335, 6.28, 7.044], [4.896, 4.447, 9.557], [7.251, 2.959, 4.276]], "Zr": [[7.285, 6.598, 3.955], [1.3, 10.456, 9.193], [9.886, 2.066, 0.386], [8.026, 3.3, 7.994], [5.902, 1.372, 10.018], [3.943, 10.109, 2.747], [0.932, 4.489, 9.791], [5.317, 7.155, 1.116], [9.687, 1.079, 5.539]]}}, "run_times": ["melt and quench on the learned potential PET-MAD-S 1.6 (with VASP's single points, to correct its pressure), 6 runs (99 to 104 atoms): 4,705 to 6,306 s each on 4 vCPUs (AMD EPYC).", "r²SCAN+rVV10 relaxation in VASP, 6 runs (99 to 104 atoms): 306 to 815 s each on 16 vCPUs (AMD EPYC, Intel Xeon).", "r²SCAN response to a field in VASP, 4 runs (99 to 104 atoms): 1,422 to 2,282 s each on 16 vCPUs (AMD EPYC, Intel Xeon).", "r²SCAN+rVV10 force constants in VASP, 4 runs (99 to 104 atoms): 561 to 750 s each on 16 vCPUs (AMD EPYC, Intel Xeon).", "r²SCAN+rVV10 elastic constants in VASP, 6 runs (99 to 104 atoms): 919 to 1,283 s each on 16 vCPUs (AMD EPYC, Intel Xeon).", "HSE06 levels in VASP, 4 runs (99 to 104 atoms): 131 to 288 s each on 16 vCPUs (AMD EPYC).", "r²SCAN optical spectrum in VASP, 4 runs (99 to 104 atoms): 530 to 1,411 s each on 16 vCPUs (AMD EPYC, Intel Xeon).", "r²SCAN response to a field in VASP (again, by damped steps, as the Born charges had missed their sum rule) (104 atoms): 3,572 s on 16 vCPUs (AMD EPYC)."]}